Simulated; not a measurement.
{"formula": "In4Se3", "space_group": "Pnnm", "property": "lattice thermal conductivity", "of": {"temperature_K": 300}, "method": {"name": "the phonons' Boltzmann equation with three-phonon, four-phonon and isotope scattering, and wave-like tunnelling between branches, on forces from r²SCAN+rVV10", "program": "The DFT code, phono3py 4.13 and FourPhonon 1.3, with our own scripts for the force constants", "known_error": "In our test of r²SCAN near 300 K on 44 crystals that are bonded in three dimensions, it lay typically 13% above single crystals' measured values and 50% above polycrystals', and one in ten was off by a factor of 2."}, "notes": ["The conductivity is a mean over directions, for the perfect lattice as it is at 0 K, whether or not that survives to this temperature.", "The force constants were fitted to the forces in 50 randomly displaced supercells, with Born charges found by perturbation theory with r²SCAN.", "The strongest bonds set the cubic forces' share, which says little of a loosely held atom.", "The carriers' medians are weighted by the heat that each mode carries, and that of the free path needn't be the product of the other two. These medians follow whichever modes still carry the heat, so more scattering can raise them.", "The carriers' speed along a direction is only its part that way, and the figures that name no direction are of the mean.", "Branches are counted from the lowest at each wavevector.", "The phonons' mesh has 195 wavevectors, and a listed mode's share of the heat is that of all its equivalent wavevectors together. The modes nearest Γ also stand for the longer waves that the mesh misses, so their shares, and those of the lowest frequencies, depend on the mesh. The four-phonon rates are sampled at random, so the lifetime and share of a mode that is scattered mostly that way can be far off.", "Tunnelling between branches is in the conductivity, and is left out of the shares of the heat and of the medians.", "The grains' walls are taken to scatter every phonon. The values by axis within one grain have the bulk crystal's tunnelling.", "An element's sites are numbered in the order in which the structure lists them.", "Wavevectors q are in the reciprocal axes of the conventional cell."], "caution": "The crystal's structure or ground state is in some doubt; see the notes after the results.", "structure": {"cell": {"a": 12.369, "b": 15.302, "c": 4.099}, "sites": [["In", "4g", 0.0251, 0.1865, 0], ["In", "4g", 0.1048, 0.4253, 0], ["In", "4g", 0.1434, 0.0327, 0], ["In", "4g", 0.1607, 0.7099, 0], ["Se", "4g", 0.3432, 0.4241, 0], ["Se", "4g", 0.3484, 0.0957, 0], ["Se", "4g", 0.3609, 0.7704, 0]], "relaxed_in": "r²SCAN+rVV10", "starting_structure": "a calculated one from the Materials Project"}, "values": {"conductivity_W_per_m_K": 0.81, "conductivity_by_axis_W_per_m_K": {"a": 0.66, "b": 0.56, "c": 1.2}, "isotopically_pure_conductivity_W_per_m_K": 0.81, "conductivity_in_100_nm_grains_W_per_m_K": 0.61, "conductivity_by_axis_within_one_100_nm_grain_W_per_m_K": {"a": 0.47, "b": 0.44, "c": 0.92}, "frequency_below_which_heat_is_carried_in_100_nm_grains_cm-1": {"50%": 28, "90%": 75}, "percent_of_heat_by_the_lowest_three_branches_in_100_nm_grains": 48, "lattice_thermal_diffusivity_mm2_per_s": 0.56, "isochoric_heat_capacity_MJ_per_m3_K": 1.45, "heat_carriers": {"median_free_path_nm": 26, "median_speed_km_per_s": 1.4, "median_lifetime_ps": 17, "percent_of_heat_capacity_that_carries_half_the_heat": 0.46}, "heat_carriers_along_the_best_direction": {"median_speed_km_per_s": 1.1, "median_lifetime_ps": 8.3, "percent_of_heat_capacity_that_carries_half_the_heat": 0.64}, "heat_carriers_along_the_worst_direction": {"median_speed_km_per_s": 1.1, "median_lifetime_ps": 19, "percent_of_heat_capacity_that_carries_half_the_heat": 0.14}, "frequency_below_which_heat_is_carried_cm-1": {"50%": 22, "90%": 68}, "percent_of_heat_by_frequency_cm-1": {"0 to 20": 41, "20 to 40": 32, "40 to 60": 12, "60 to 80": 9, "80 to 100": 1, "100 to 120": 1, "over 120": 5}, "percent_of_heat_by_branch": {"1": 23, "2": 20, "3": 18, "4": 5, "5": 3, "6": 1, "7 to 84": 30}, "modes_that_carry_the_most_heat": [{"branch": 1, "at": "q = (0, 0, 1/13)", "equivalent_wavevectors": 2, "frequency_cm-1": 10, "speed_km_per_s": 1.6, "lifetime_ps": 140, "percent_of_heat": 5.2}, {"branch": 2, "at": "q = (1/5, 0, 0)", "equivalent_wavevectors": 2, "frequency_cm-1": 9, "speed_km_per_s": 1.6, "lifetime_ps": 170, "percent_of_heat": 5.0}, {"branch": 3, "at": "q = (0, 0, 1/13)", "equivalent_wavevectors": 2, "frequency_cm-1": 20, "speed_km_per_s": 3.1, "lifetime_ps": 34, "percent_of_heat": 4.9}, {"branch": 3, "at": "q = (1/5, 0, 1/13)", "equivalent_wavevectors": 4, "frequency_cm-1": 25, "speed_km_per_s": 2.7, "lifetime_ps": 24, "percent_of_heat": 4.1}, {"branch": 3, "at": "q = (1/5, 0, 0)", "equivalent_wavevectors": 2, "frequency_cm-1": 17, "speed_km_per_s": 2.9, "lifetime_ps": 32, "percent_of_heat": 3.1}, {"branch": 2, "at": "q = (1/5, 1/3, 1/13)", "equivalent_wavevectors": 8, "frequency_cm-1": 20, "speed_km_per_s": 1.6, "lifetime_ps": 21, "percent_of_heat": 2.5}, {"branch": 1, "at": "q = (1/5, 1/3, 1/13)", "equivalent_wavevectors": 8, "frequency_cm-1": 15, "speed_km_per_s": 1.3, "lifetime_ps": 28, "percent_of_heat": 2.4}, {"branch": 3, "at": "q = (0, 1/3, 0)", "equivalent_wavevectors": 2, "frequency_cm-1": 19, "speed_km_per_s": 2.5, "lifetime_ps": 20, "percent_of_heat": 2.2}], "heat_capacity_weighted_anharmonic_linewidth_percent_of_frequency": 3.6, "cubic_forces_at_classical_thermal_displacements_percent_of_harmonic": 23, "four_phonon_percent_of_heat_carrying_phonons_scattering": 16, "tunnelling_percent_of_conductivity": 16}, "measured": ["The measured thermal conductivity of the lattice is 0.84 W/(m K), at 323 K, from thermal diffusivity and heat capacity, on a polycrystal (assessed by Luu et al., ACS Applied Energy Materials, 2020).", "Defects scatter too, so a real sample's value tends to lie below a perfect crystal's.", "Measured: thermal conductivity 1 W/(m K) (polycrystal, 298 K, spark plasma sintered, micron-sized grains)."], "ground_state": {"method": "r²SCAN+rVV10", "program": "dft", "energy_above_hull_meV_per_atom": 9, "magnetic_order": "none"}, "notes_on_the_results": {"notes": ["The conductivity would be 19% higher without four-phonon scattering, and 1% lower in the relaxation-time approximation.", "Our own correction for the longest sound waves, which phono3py's mesh samples poorly, gives 15% of the conductivity.", "Tunnelling isn't calculated again for the mean values without four-phonon scattering, with one isotope of each element and in grains, but is held at 0.13 W/(m K).", "By the fitted force constants, the lowest optical mode at Γ is 26 cm⁻¹, moving the atoms mostly along a, with 71% of its kinetic energy on In (37% on In1 and 30% on In4) and 29% on Se (22% on Se3); and the lowest mode of the waves that double the cell, at q = (0, 1/2, 0), is 18 cm⁻¹, moving the atoms mostly along a, with 68% of its kinetic energy on In (22% on In1 and 20% on In4) and 32% on Se (14% on Se3). Under 40 cm⁻¹ the fit can be off by tens of cm⁻¹, and can hide a weak instability.", "A separate calculation of its harmonic spectrum, by frozen waves, found no imaginary mode at its own wavevectors.", "The remaining notes are on the crystal's structure and ground state.", "In r²SCAN+rVV10, a gap as narrow as this crystal's is often half the real one, or less."]}, "run_times": {"this_property": ["Drawing of randomly displaced supercells: 2 s on 4 vCPUs (AMD EPYC).", "r²SCAN+rVV10 single point, 41 runs: from 55 s (84 atoms, 12 k-points) to 4.4 min (84 atoms, 3×3×3 k-mesh) on 16 vCPUs, summing to 84 min.", "r²SCAN+rVV10 single point, 6 runs (84 atoms, 2×2×2 k-mesh): 1.9 to 3.9 min each on 4 vCPUs, summing to 17 min.", "r²SCAN+rVV10 single point, 7 runs: from 4 s (112 atoms, 6 k-points) to 6 s (140 atoms, 2×2×2 k-mesh) on one H100 GPU, summing to 37 s.", "r²SCAN DFPT permittivity and Born charges with their ground state (28 atoms, 60 k-points, further k-points of its own for the field's response): 8.3 min on 16 vCPUs (Intel Xeon).", "phono3py and FourPhonon, phonon Boltzmann transport with three-phonon scattering and randomly sampled four-phonon processes, after a fit of force constants to given forces (28 atoms, 195 three-phonon q-points): 6.5 min on 16 vCPUs (AMD EPYC).", "Together these used 27 vCPU-hours and 37 s of an H100."]}}